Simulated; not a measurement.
{"material": "amorphous Al₅₁Ba₂₇Si₁₆Hf₆ oxynitride with 36% N", "family": "amorphous high-κ oxides", "design": {"base": "Al", "second": "Ba", "second_percent": 27, "third": "Hf", "third_percent": 6, "fourth": "Si", "fourth_percent": 16, "nitrogen": 36}, "nominal_atomic_percent": {"Al": 22.67, "Ba": 12.0, "Hf": 2.67, "N": 20.0, "O": 35.56, "Si": 7.11}, "method": "One cell of this glass, which learned potentials quenched from the melt and DFT then relaxed. One cell's values scatter about the glass's. Springs kept the hot anions from pairing. So fast a quench leaves more disorder than a real glass has, and the composition may really crystallise or unmix. VASP then calculated the cells in r²SCAN+rVV10 at one k-point, without spin. A cell counts as relaxed if no force is over 0.15 eV/Å. A learned potential proposes how the ions follow a strain or a field, and directions in which it slides are pinned. That can leave one cell's modulus a fifth too high. The moduli are Voigt's averages, an upper bound. Neighbours are counted within 1.32 times the cation's usual distance to its three nearest anions, and their means are over the cations. The mean bond length averages each kind of bond's median. The formation energy is from the elements' crystals and molecules, whose runs had their own cutoff and k-meshes, with no correction. The electrons' responses are plain r²SCAN's. The spectrum is of independent electrons on a finer mesh, with the empty bands raised by HSE06's shift. Tauc's line is fitted where α is 30,000 to 200,000 per cm, and no gap is given where it ends well below the cells' lowest transitions. The index is at 633 nm, from ε∞ in a finite field, with that spectrum's dispersion.", "check_against_measurements": {"summary": "Against measurements on dense films and bulk glasses of oxides and oxynitrides, this method's mean error, and its root-mean-square error in a change, were: density 1% low and 5% (45 cases); Young's modulus 18% low and 21% (29 cases); index 1% high and 3% (34 cases); dielectric constant κ 3% low and 37% (76 cases); Tauc gap 13% low and 23% (31 cases, and 1 with no value). Over amorphous materials of all sorts, they were 1% high and 2% for 50 bond lengths, and 1% high and 13% for 53 coordination numbers. No formation energy or thermal conductivity was compared.", "properties": {"density": {"bar": "met", "least_change_taken_as_resolved": "12%"}, "Young's modulus": {"bar": "missed, with an error in a change of 21% (23% among films), against a bar of 11% and 64% for predicting no change", "least_change_taken_as_resolved": "26%"}, "refractive index": {"bar": "missed, with an error in a change of 4.1% among films, against a bar of 3.5% and 19% for predicting no change", "least_change_taken_as_resolved": "7%"}, "dielectric constant κ": {"bar": "missed, with an error in a change of 37% (45% among films), against a bar of 15% and 90% for predicting no change", "least_change_taken_as_resolved": "57%"}, "Tauc gap": {"bar": "missed, with an error in a change of 23%, against a bar of 9% and 39% for predicting no change", "least_change_taken_as_resolved": "26%"}, "mean bond length": {"bar": "missed, with an error in a change of 2.7% among films, against a bar of 2% and 22% for predicting no change", "least_change_taken_as_resolved": "4%"}, "mean coordination number": {"bar": "missed, with an error in a change of 13% (15% among films), against a bar of 10% and 69% for predicting no change", "least_change_taken_as_resolved": "17%"}}}, "atoms_in_the_cell": {"Al": 24, "Ba": 12, "Hf": 2, "N": 20, "O": 36, "Si": 7}, "density_g_per_cm3": 4.413, "youngs_modulus_gpa": 99.41, "mean_coordination": 5.333, "mean_bond_length_angstrom": 2.285, "formation_energy_ev_per_atom": -2.486, "static_dielectric_constant": 12.19, "refractive_index": 1.924, "tauc_gap_ev": 4.074, "bulk_modulus_gpa": 72.382, "shear_modulus_gpa": 39.104, "electronic_dielectric_constant": 3.578, "hse06_gap_between_levels_at_gamma_ev": 3.336, "failures": [], "structure_from_the_learned_potential": {"cubic_cell_side_angstrom": 11.176, "positions_angstrom": {"Al": [[5.801, 11.101, 3.19], [7.268, 3.197, 10.304], [7.858, 11.123, 5.501], [1.534, 2.674, 1.02], [2.408, 9.571, 8.236], [3.37, 1.633, 3.171], [7.682, 9.838, 0.864], [4.941, 3.962, 10.854], [0.912, 0.061, 2.486], [2.72, 0.747, 6.419], [4.672, 5.919, 4.711], [10.432, 7.357, 1.539], [10.098, 4.182, 4.928], [0.546, 1.643, 7.748], [3.668, 10.107, 2.188], [5.251, 1.863, 5.76], [8.845, 4.38, 8.109], [10.254, 8.918, 9.813], [5.561, 0.81, 0.731], [0.468, 5.205, 2.344], [1.983, 6.993, 6.964], [10.005, 4.244, 0.029], [8.534, 1.592, 7.344], [7.092, 4.193, 5.898]], "Ba": [[5.687, 0.555, 8.698], [5.112, 9.09, 6.01], [9.79, 0.985, 10.589], [2.148, 6.527, 10.549], [7.577, 7.088, 10.221], [10.928, 9.996, 6.666], [9.302, 7.127, 5.467], [4.995, 5.949, 8.185], [2.024, 3.766, 5.345], [8.747, 1.922, 2.702], [7.241, 5.316, 2.287], [1.75, 7.842, 3.82]], "Hf": [[1.903, 10.938, 10.464], [2.886, 2.632, 8.977]], "N": [[5.024, 9.398, 3.201], [0.811, 9.436, 9.424], [8.408, 9.894, 10.19], [7.879, 10.945, 7.375], [4.408, 0.629, 2.118], [7.115, 8.163, 1.603], [1.153, 3.287, 8.218], [5.793, 2.221, 10.816], [10.186, 8.229, 3.117], [1.836, 0.597, 8.576], [1.96, 4.333, 1.661], [6.069, 6.991, 4.127], [0.916, 1.203, 5.983], [6.272, 0.533, 4.82], [10.728, 11.125, 3.728], [3.665, 4.35, 9.666], [10.187, 4.407, 6.79], [4.03, 1.945, 7.242], [10.085, 4.805, 9.441], [10.734, 2.766, 4.061]], "O": [[6.991, 2.486, 6.453], [2.174, 10.177, 3.013], [1.744, 1.635, 2.487], [7.501, 5.207, 7.314], [6.913, 0.183, 1.744], [6.474, 4.766, 10.282], [4.741, 4.68, 1.278], [0.577, 11.125, 0.762], [4.817, 7.718, 10.428], [3.397, 6.408, 5.921], [3.61, 1.254, 4.87], [0.718, 7.777, 6.089], [10.047, 7.76, 11.079], [3.249, 9.507, 0.569], [10.02, 5.419, 1.433], [2.958, 7.899, 8.081], [11.17, 5.395, 4.07], [3.864, 3.284, 3.29], [1.157, 5.869, 8.016], [8.512, 9.799, 4.526], [8.319, 4.455, 4.606], [3.711, 10.059, 9.417], [3.542, 5.794, 3.355], [5.634, 10.336, 11.042], [2.852, 10.161, 6.604], [9.249, 1.135, 5.606], [8.483, 3.339, 0.374], [6.666, 8.71, 8.23], [5.427, 4.454, 5.392], [9.34, 8.598, 8.224], [8.09, 2.791, 8.763], [10.091, 1.252, 8.127], [9.117, 10.376, 1.81], [0.929, 6.818, 1.682], [2.464, 1.822, 10.919], [11.064, 2.943, 0.531]], "Si": [[8.004, 9.611, 8.488], [9.65, 9.8, 3.254], [6.102, 8.152, 2.922], [0.113, 4.623, 8.145], [4.475, 9.237, 10.64], [3.493, 4.536, 2.321], [10.829, 1.314, 4.837]]}}, "structure_relaxed_by_dft": {"cubic_cell_side_angstrom": 11.172, "positions_angstrom": {"Al": [[5.79, 11.076, 3.2], [7.266, 3.198, 10.295], [7.837, 11.118, 5.505], [1.529, 2.658, 1.03], [2.385, 9.607, 8.215], [3.377, 1.633, 3.173], [7.676, 9.834, 0.866], [4.943, 3.983, 10.834], [0.905, 0.059, 2.488], [2.71, 0.756, 6.441], [4.671, 5.903, 4.703], [10.453, 7.377, 1.553], [10.09, 4.198, 4.917], [0.551, 1.63, 7.753], [3.655, 10.086, 2.194], [5.237, 1.863, 5.765], [8.844, 4.385, 8.102], [10.253, 8.911, 9.817], [5.552, 0.802, 0.74], [0.486, 5.211, 2.339], [1.989, 6.995, 6.967], [10.012, 4.25, 0.029], [8.538, 1.584, 7.342], [7.079, 4.183, 5.891]], "Ba": [[5.695, 0.546, 8.688], [5.063, 9.038, 6.059], [9.785, 1.0, 10.577], [2.144, 6.576, 10.53], [7.563, 7.09, 10.241], [10.905, 9.993, 6.638], [9.29, 7.121, 5.487], [4.991, 5.973, 8.174], [2.02, 3.769, 5.325], [8.766, 1.931, 2.659], [7.27, 5.313, 2.257], [1.759, 7.834, 3.848]], "Hf": [[1.901, 10.909, 10.467], [2.901, 2.627, 8.985]], "N": [[5.007, 9.367, 3.207], [0.815, 9.416, 9.425], [8.405, 9.893, 10.194], [7.879, 10.933, 7.378], [4.397, 0.604, 2.125], [7.114, 8.16, 1.608], [1.157, 3.274, 8.222], [5.789, 2.231, 10.828], [10.203, 8.237, 3.138], [1.855, 0.559, 8.536], [1.964, 4.327, 1.647], [6.082, 6.964, 4.13], [0.91, 1.218, 5.982], [6.236, 0.514, 4.837], [10.712, 11.137, 3.725], [3.66, 4.359, 9.643], [10.189, 4.419, 6.782], [4.04, 1.927, 7.259], [10.093, 4.795, 9.432], [10.732, 2.779, 4.057]], "O": [[6.989, 2.477, 6.448], [2.154, 10.155, 3.005], [1.745, 1.633, 2.5], [7.494, 5.202, 7.303], [6.902, 0.173, 1.757], [6.478, 4.767, 10.251], [4.742, 4.739, 1.245], [0.575, 11.126, 0.763], [4.808, 7.708, 10.421], [3.409, 6.428, 5.919], [3.588, 1.311, 4.882], [0.708, 7.773, 6.106], [10.045, 7.757, 11.087], [3.239, 9.493, 0.565], [10.033, 5.426, 1.43], [2.96, 7.93, 8.066], [0.007, 5.403, 4.065], [3.914, 3.275, 3.222], [1.184, 5.855, 8.011], [8.504, 9.807, 4.527], [8.31, 4.456, 4.602], [3.704, 10.06, 9.408], [3.529, 5.782, 3.361], [5.636, 10.328, 11.035], [2.831, 10.154, 6.564], [9.24, 1.136, 5.607], [8.481, 3.364, 0.368], [6.656, 8.704, 8.25], [5.407, 4.432, 5.394], [9.337, 8.589, 8.232], [8.093, 2.778, 8.758], [10.094, 1.23, 8.123], [9.116, 10.365, 1.802], [0.953, 6.825, 1.684], [2.45, 1.802, 10.912], [11.05, 2.938, 0.558]], "Si": [[8.003, 9.607, 8.495], [9.643, 9.802, 3.258], [6.1, 8.134, 2.928], [0.121, 4.614, 8.14], [4.471, 9.235, 10.628], [3.502, 4.546, 2.295], [10.817, 1.326, 4.84]]}}, "run_times": ["melt and quench on the learned potential PET-MAD-S 1.6 (with VASP's single points, to correct its pressure), 6 runs (99 to 101 atoms): 6,414 to 12,144 s each on 4 vCPUs (AMD EPYC).", "r²SCAN+rVV10 relaxation in VASP, 6 runs (99 to 101 atoms): 313 to 875 s each on 16 vCPUs (AMD EPYC, Intel Xeon).", "r²SCAN response to a field in VASP, 4 runs (99 to 101 atoms): 806 to 2,356 s each on 16 vCPUs (AMD EPYC, Intel Xeon).", "r²SCAN+rVV10 force constants in VASP, 4 runs (99 to 101 atoms): 555 to 814 s each on 16 vCPUs (AMD EPYC).", "r²SCAN+rVV10 elastic constants in VASP, 6 runs (99 to 101 atoms): 643 to 1,382 s each on 16 vCPUs (AMD EPYC, Intel Xeon).", "HSE06 levels in VASP, 4 runs (99 to 101 atoms): 164 to 234 s each on 16 vCPUs (AMD EPYC).", "r²SCAN optical spectrum in VASP, 4 runs (99 to 101 atoms): 566 to 865 s each on 16 vCPUs (AMD EPYC, Intel Xeon)."]}